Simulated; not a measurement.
{"formula": "Y4SnBiSe2", "space_group": "P2/m", "property": "orbital make-up of the electronic states", "method": {"name": "r²SCAN+rVV10, with Löwdin's projections of the states", "program": "our DFT code", "known_error": "In our tests on 61 crystals, our DFT code and VASP agreed within 0.05 eV on a centre and 1 point on a share nine times in ten, but another choice of orbitals often changes a share by 10 to 60% of itself, and typically moves a centre by 0.1 eV, or by 0.3 for an early metal's d and 0.7 for a metal's p."}, "notes": ["Our DFT code projects the states on free atoms' orbitals, made orthogonal by Löwdin's method, and our own script averages over energy, so counts and shares are approximate.", "A shell's centre is the mean energy of the middle 80% of its filled states, over all its element's atoms, and its marks are the means around their 10% and 90% points. Its count includes its share of the bonds, so a formally empty shell has one too.", "Energies are from the Fermi level, and states are counted down to −17 eV. A shell may have gaps between its marks, so its centre is a mean and needn't be a level. Weight in a distant band can pull a mark far out, and the centre too.", "Densities of states are of both spins, and are converged to about 5%, except beside narrow peaks and in dips. Those at the Fermi level are averaged over about 0.1 eV, so beside a steep edge they take in its tail.", "The rest of the states lies in shells that aren't named, such as most elements' outer s, or in no orbital, as between the atoms. Most metals' empty p shells aren't projected on, so their neighbours' counts and shares take in part of that weight.", "The d shell of Y is wide enough to take in part of the neighbours' states, so its weight in the filled states and at the Fermi level can be too high.", "These states are calculated without spin–orbit coupling, which would split Bi 6p, Se 4p and Sn 5p."], "values": {"filled_shells": {"Y 4d": {"electrons_per_atom": 2.0, "centre_eV": -3.07, "lower_mark_eV": null, "upper_mark_eV": -0.7}, "Sn 5s": {"electrons_per_atom": 1.3, "centre_eV": -7.51, "lower_mark_eV": -7.9, "upper_mark_eV": -6.0}, "Sn 5p": {"electrons_per_atom": 3.2, "centre_eV": -1.84, "lower_mark_eV": -3.6, "upper_mark_eV": -0.9}, "Bi 6s": {"electrons_per_atom": 1.6, "centre_eV": -11.38, "lower_mark_eV": -11.5, "upper_mark_eV": -10.8}, "Bi 6p": {"electrons_per_atom": 3.8, "centre_eV": -2.73, "lower_mark_eV": -4.1, "upper_mark_eV": -1.5}, "Se 4p": {"electrons_per_atom": 4.7, "centre_eV": -4.85, "lower_mark_eV": -5.7, "upper_mark_eV": -3.6}}, "states_at_the_fermi_level_per_eV_per_atom": 0.26, "mean_states_per_eV_per_atom_in_ranges_from_the_fermi_level": {"−1.5 to 0 eV": 0.3, "−0.3 to 0 eV": 0.23, "0 to 0.3 eV": 0.35, "0 to 1.5 eV": 0.52}, "shares_at_the_fermi_level_percent": {"Y 4d": 78, "Sn 5p": 7, "Se 4p": 5, "Bi 6p": 5, "the rest": 6}, "states_at_the_fermi_level_per_eV_per_atom_of_its_element": {"Y 4d": 0.4, "Sn 5s": 0.002, "Sn 5p": 0.13, "Bi 6s": 0.002, "Bi 6p": 0.093, "Se 4p": 0.05}}, "structure": {"cell": {"a": 7.339, "b": 4.253, "c": 7.4, "beta": 109.61}, "sites": [["Y", "2m", 0.2591, 0, 0.7598], ["Y", "2n", 0.2566, 0.5, 0.2469], ["Sn", "1a", 0, 0, 0], ["Bi", "1f", 0, 0.5, 0.5], ["Se", "1e", 0.5, 0.5, 0], ["Se", "1g", 0.5, 0, 0.5]], "relaxed_in": "r²SCAN+rVV10", "starting_structure": "a calculated one from the Alexandria database"}, "ground_state": {"method": "r²SCAN+rVV10", "program": "our DFT code", "energy_above_hull_meV_per_atom": 36, "magnetic_order": "none"}, "notes_on_the_results": {"notes": ["Part of Y 4d lies far down, among the s bands, which pull its lower mark down to −8.6 eV, so that isn't given as a value.", "Within 1.5 eV of the Fermi level the density of states, per eV and atom and averaged over about 0.1 eV, is highest (0.89) at the upper end of that range. Within 1.5 eV of the Fermi level it is lowest (0.14) at −0.55 eV."]}, "run_times": {"this_property": ["Our DFT code, r²SCAN+rVV10 single point with density of states (8 atoms, 200 k-points, 1,600-point k-mesh for the density of states): 30 s on 16 vCPUs (AMD EPYC)."]}}